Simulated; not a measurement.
{"series": "A molecule breaks one of a surface atom's bonds (the etchant: F₂; the proton's relay: none; the surface: Si₀.₅Ge₀.₅(100)-(2×1), with one F on each dimer atom; the site: 1; the atom's end groups: F; the atom's bonds to the solid: 3; the kind of bond: one to the solid)", "what_changes": "the bond", "about": "These values are gathered from the members' own records, and the series may have further members that aren't given here. A pair of members is compared in the methods that have both. The methods disagree on it if two put it in opposite orders, each by more than any stated margin, and it's otherwise too close to tell if one is within that margin. Signs are counted likewise. A percentage is null where the mean size is within the margin. Agreement between methods doesn't show that they're right.", "quantities": [{"quantity": "the adsorption energy, in eV", "methods_and_checks": ["Plane-wave PAW DFT on slabs in the DFT code, with no zero-point terms. A learned potential proposed the structures, r²SCAN+rVV10 converged them, and any other method is a single point on those. Where 17 saddles from the same search were set against experiments, mostly for small molecules on silicon and metals, r²SCAN+rVV10's energy from the gas was off by 0.38 eV on average (70% of their mean size), and too low in 16. Against seven measured activation energies of eliminations from silanes, halodisilanes and germanes in the gas, r²SCAN+rVV10 with zero-point terms was off by 0.18 eV on average (8%), and missed our mark on the changes between like reactions (0.28 eV off, or about 100% of their mean size). On those molecules ωB97M-V (7%) and CCSD(T) (5%) met our marks. The highest step of one atom's removal didn't predict the measured activation energies of eight whole etches of Si and SiO₂, and missed our mark. Three of those, all by halogens or their atoms, had a stage for which no path to a stable product was found, and the other five were off by 0.8 eV on average (about 80%). RPBE has no dispersion term, so can put a state that dispersion binds, as it does a large adsorbed molecule, far too high. The methods' agreement is therefore also counted without it."], "members": [{"member": "to *Ge (a back bond)", "note": "Its own record lists a doubt. A search for the etchant's first reaction there has a record of its own.", "r²SCAN+rVV10": -0.28, "HSE06-D3(BJ)": -0.04, "rev-vdW-DF2": -0.19, "RPBE": 0.18}, {"member": "to *SiF (a dimer bond)", "note": "Its own record lists a doubt. A search for the etchant's first reaction there has a record of its own.", "r²SCAN+rVV10": -0.29, "HSE06-D3(BJ)": -0.06, "rev-vdW-DF2": -0.2, "RPBE": 0.15}], "agreement": {"margin": 0.03, "all methods but RPBE": {"on_each_member's_sign": {"agree": 2, "disagree": 0}, "on_each_pair's_order": {"agree": 0, "disagree": 0, "too_close_to_tell": 1}}, "all methods": {"on_each_member's_sign": {"agree": 0, "disagree": 2}, "on_each_pair's_order": {"agree": 0, "disagree": 0, "too_close_to_tell": 1}}, "HSE06-D3(BJ) against r²SCAN+rVV10": {"on_each_member's_sign": {"agree": 2, "disagree": 0}, "on_each_pair's_order": {"agree": 0, "disagree": 0, "too_close_to_tell": 1}, "mean_difference": 0.235, "mean_absolute_difference_as_percent_of_the_mean_size": 82.5, "mean_absolute_difference_in_changes_between_members_as_percent_of_their_mean_size": null}, "rev-vdW-DF2 against r²SCAN+rVV10": {"on_each_member's_sign": {"agree": 2, "disagree": 0}, "on_each_pair's_order": {"agree": 0, "disagree": 0, "too_close_to_tell": 1}, "mean_difference": 0.09, "mean_absolute_difference_as_percent_of_the_mean_size": 31.6, "mean_absolute_difference_in_changes_between_members_as_percent_of_their_mean_size": null}, "RPBE against r²SCAN+rVV10": {"on_each_member's_sign": {"agree": 0, "disagree": 2}, "on_each_pair's_order": {"agree": 0, "disagree": 0, "too_close_to_tell": 1}, "mean_difference": 0.45, "mean_absolute_difference_as_percent_of_the_mean_size": 157.9, "mean_absolute_difference_in_changes_between_members_as_percent_of_their_mean_size": null}}}, {"quantity": "the reaction energy, in eV", "methods_and_checks": ["Plane-wave PAW DFT on slabs in the DFT code, with no zero-point terms. A learned potential proposed the structures, r²SCAN+rVV10 converged them, and any other method is a single point on those. Where 17 saddles from the same search were set against experiments, mostly for small molecules on silicon and metals, r²SCAN+rVV10's energy from the gas was off by 0.38 eV on average (70% of their mean size), and too low in 16. Against seven measured activation energies of eliminations from silanes, halodisilanes and germanes in the gas, r²SCAN+rVV10 with zero-point terms was off by 0.18 eV on average (8%), and missed our mark on the changes between like reactions (0.28 eV off, or about 100% of their mean size). On those molecules ωB97M-V (7%) and CCSD(T) (5%) met our marks. The highest step of one atom's removal didn't predict the measured activation energies of eight whole etches of Si and SiO₂, and missed our mark. Three of those, all by halogens or their atoms, had a stage for which no path to a stable product was found, and the other five were off by 0.8 eV on average (about 80%). RPBE has no dispersion term, so can put a state that dispersion binds, as it does a large adsorbed molecule, far too high. The methods' agreement is therefore also counted without it."], "members": [{"member": "to *Ge (a back bond)", "note": "Its own record lists a doubt. A search for the etchant's first reaction there has a record of its own.", "r²SCAN+rVV10": -5.85, "HSE06-D3(BJ)": -5.51, "rev-vdW-DF2": -5.52, "RPBE": -4.94, "ωB97M-V": -5.83}, {"member": "to *SiF (a dimer bond)", "note": "Its own record lists a doubt. A search for the etchant's first reaction there has a record of its own.", "r²SCAN+rVV10": -7.78, "HSE06-D3(BJ)": -7.49, "rev-vdW-DF2": -7.28, "RPBE": -6.59, "ωB97M-V": -7.87}], "agreement": {"margin": 0.03, "all methods but RPBE": {"on_each_member's_sign": {"agree": 2, "disagree": 0}, "on_each_pair's_order": {"agree": 1, "disagree": 0}}, "all methods": {"on_each_member's_sign": {"agree": 2, "disagree": 0}, "on_each_pair's_order": {"agree": 1, "disagree": 0}}, "HSE06-D3(BJ) against r²SCAN+rVV10": {"on_each_member's_sign": {"agree": 2, "disagree": 0}, "on_each_pair's_order": {"agree": 1, "disagree": 0}, "mean_difference": 0.315, "mean_absolute_difference_as_percent_of_the_mean_size": 4.6, "mean_absolute_difference_in_changes_between_members_as_percent_of_their_mean_size": 2.6}, "rev-vdW-DF2 against r²SCAN+rVV10": {"on_each_member's_sign": {"agree": 2, "disagree": 0}, "on_each_pair's_order": {"agree": 1, "disagree": 0}, "mean_difference": 0.415, "mean_absolute_difference_as_percent_of_the_mean_size": 6.1, "mean_absolute_difference_in_changes_between_members_as_percent_of_their_mean_size": 8.8}, "ωB97M-V against r²SCAN+rVV10": {"on_each_member's_sign": {"agree": 2, "disagree": 0}, "on_each_pair's_order": {"agree": 1, "disagree": 0}, "mean_difference": -0.035, "mean_absolute_difference_as_percent_of_the_mean_size": 0.8, "mean_absolute_difference_in_changes_between_members_as_percent_of_their_mean_size": 5.7}, "RPBE against r²SCAN+rVV10": {"on_each_member's_sign": {"agree": 2, "disagree": 0}, "on_each_pair's_order": {"agree": 1, "disagree": 0}, "mean_difference": 1.05, "mean_absolute_difference_as_percent_of_the_mean_size": 15.4, "mean_absolute_difference_in_changes_between_members_as_percent_of_their_mean_size": 14.5}}}]}